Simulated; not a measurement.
{"formula": "Ti2IrS6", "space_group": "C2/m", "property": "plasma frequency and Fermi velocity", "method": {"name": "r²SCAN+rVV10", "program": "The DFT code and BoltzTraP2 26.3.1", "known_error": "In our tests on 28 metals, its plasma frequencies missed the measured ones by 13% in the median and were mostly too high, most of all in the magnets Fe and FeSn, at 1.7 and 2.6 times the measured."}, "notes": ["BoltzTraP2 interpolated the bands from 947 irreducible k-points. The sums over the Fermi surface are at 300 K, without spin–orbit coupling. The plasma frequency is Drude's, unscreened. All electrons are taken to have one mean free path λ, which isn't calculated. Correlations that make electrons heavier are left out."], "caution": "Some of these results are doubtful; see the notes after them.", "structure": {"cell": {"a": 15.23, "b": 3.422, "c": 6.989, "beta": 110.09}, "sites": [["Ti", "4i", 0.3415, 0, 0.685], ["Ir", "2a", 0, 0, 0], ["S", "4i", 0.1663, 0, 0.0807], ["S", "4i", 0.1679, 0, 0.568], ["S", "4i", 0.5038, 0, 0.7647]], "relaxed_in": "r²SCAN+rVV10", "starting_structure": "a calculated one from the Alexandria database"}, "values": {"plasma_frequency_eV": 1.85, "rms_fermi_velocity_1e5_m_per_s": 3.14, "resistivity_times_mean_free_path_1e-16_ohm_m2": 48.9, "lowest_plasma_frequency_eV": 0.25, "highest_plasma_frequency_eV": 3.12, "resistivity_times_mean_free_path_along_best_axis_1e-16_ohm_m2": 17.5, "resistivity_times_mean_free_path_along_worst_axis_1e-16_ohm_m2": null}, "ground_state": {"method": "r²SCAN+rVV10", "program": "dft", "energy_above_hull_meV_per_atom": 71, "magnetic_order": "none"}, "notes_on_the_results": {"notes": ["The plasma frequency is 3.12 eV along b, 0.71 at 29° from [101] and 0.25 at 13° from [10−1], with a root mean square of 1.85. On their own k-mesh, these sums have 0.25 states per eV and atom at the Fermi level.", "The resistivity times λ is 17.5 × 10⁻¹⁶ Ω m² along b, 270 at 31° from [101] and 1700 at 12° from [10−1], with a harmonic mean of 48.9. A product of over 999 isn't given as a value, since it is only rough, and the k-mesh's noise can make it far too low.", "Its free electrons move almost only along one direction. Such a metal often opens a gap by a Peierls distortion, which needs a larger cell or less symmetry than the relaxation allows."]}, "run_times": {"this_property": ["r²SCAN+rVV10 single point with band energies, 5 runs (9 atoms, 288 k-points): from 8 s (bands at 128 k-points) to 15 s (bands at 947 k-points) on 16 vCPUs (AMD EPYC), summing to 60 s.", "BoltzTraP2, band interpolation and Boltzmann transport, 3 runs (9 atoms, 3 bands): from 2 s (128 irreducible k-points) to 5 s (947 irreducible k-points) on 4 vCPUs (AMD EPYC), summing to 9 s.", "Together these used 17 vCPU-minutes."]}}